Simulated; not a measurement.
{"formula": "BaYIn2", "space_group": "P4/mmm", "property": "optical response and colour of a metal", "method": {"name": "r²SCAN", "program": "dft", "known_error": "In our tests on 21 metals, its reflectance near 633 nm missed the measured one by 4 percentage points in the median, but by 19 to 28 in copper, TiN and AuAl₂, and in an earlier test by 38 in VN."}, "notes": ["The spectrum is that of independent particles, without local fields or spin–orbit coupling. The free electrons' damping isn't calculated, but taken as 0.1 eV. The transitions between bands are smeared by 0.1 eV, and their lifetimes, which would smooth peaks and dips, are left out.", "A reflectance is a flat surface's at normal incidence, and the colour is that of its mirror reflection in daylight. They and ε are means over polarisations. The film is free-standing and has that mean ε, and the sunlight is AM1.5G. The sphere is far smaller than the wavelength, and a value for a range is a mean over photon energy.", "The lowest plasmon is taken as the first energy at which ε₁ rises through zero with an ε₂ under 2, or under 5 if that zero is sharp. The strongest peak of energy loss can lie far higher. Over 8 eV ε₁ often grazes zero, so the plasmon can be many eV wide, and another zero could have counted. Its energy hasn't been tested against measurement."], "structure": {"cell": {"a": 3.988, "c": 8.051}, "sites": [["Ba", "1a", 0, 0, 0], ["Y", "1b", 0, 0, 0.5], ["In", "2h", 0.5, 0.5, 0.298]], "relaxed_in": "r²SCAN", "starting_structure": "a calculated one from the Alexandria database"}, "values": {"unscreened_plasma_energy_of_free_electrons_eV": 4.14, "least_unscreened_plasma_energy_over_polarisations_eV": 3.13, "polarisation_of_plasmon_and_onset": "across c", "lowest_plasmon_eV": 9.81, "interband_onset_eV": null, "reflectance_percent": {"450 nm": 54, "550 nm": 61, "633 nm": 62, "650 nm": 62}, "permittivity_at_633_nm": {"ε1": -6.7, "ε2": 24}, "interband_ε2": {"0.5 eV": 21, "0.75 eV": 13, "1 eV": 14, "1.25 eV": 22, "1.5 eV": 23, "2 eV": 22, "3 eV": 9.0, "5 eV": 5.1}, "plasmonic_quality_−ε1/ε2_at_633_nm": 0.28, "colour_CIELAB": {"L*": 82, "a*": -1, "b*": 6, "C*": 6}, "sunlight_absorbed_by_an_opaque_piece_percent": 43, "daylight_through_a_10_nm_film_percent": 26, "width_of_hyperbolic_range_eV": 0.0, "absorption_of_a_small_sphere_in_water_um2_per_um3": {"400 to 700 nm": 21, "700 to 1350 nm": 5.7}, "mean_interband_ε2_from_800_to_2500_nm": 18}, "ground_state": {"method": "r²SCAN", "program": "dft", "energy_above_hull_meV_per_atom": 24, "magnetic_order": "none"}, "notes_on_the_results": {"notes": ["The free electrons' plasma energy is 4.14 eV (4.6 across c and 3.1 along c). The plasmon is given for light polarised across c, where the crystal conducts best. That polarisation's ε₁ first rises through zero at 1.05 eV, but with an ε₂ of 14 that is too damped to count as a plasmon. The lowest zero that is sharp, or has little loss, is the plasmon at 9.81 eV.", "Up to 8 eV, the mean ε₂ of the transitions between bands has a local peak of 28 at 1.8 eV. For light polarised across c, the ε₂ of the transitions between bands is already over 1 at 0.3 eV, the lowest energy that is looked at, so no onset is given. A clear window, in which it stays under 1 just above the plasmon, is looked for only where the plasmon lies under 5 eV.", "The absorption of a small sphere of it in water has no strong, clear peak between 0.5 and 5 eV, but rises to 95 μm² per μm³ by 5 eV. The sphere's plasmon needs ε₁ near −3.5 and a small ε₂.", "From 0.63 eV to 1.04 eV, ε₁ is negative for one polarisation and positive for another. But to count as hyperbolic it has to be larger in size than ε₂ in both, and no such range is 0.05 eV wide. Within that stretch it comes nearest at 0.91 eV, where ε is −7.9 + 13i across c and 10 + 18i along c."]}, "run_times": {"this_property": ["r²SCAN single point with independent-particle optics (4 atoms, 486 k-points, 45 empty bands, k·p interpolation between the k-points): 3.5 min on 4 vCPUs (AMD EPYC)."]}}